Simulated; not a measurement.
{"formula": "Na2CuF4", "space_group": "P2_1/c", "property": "effective masses", "method": {"name": "r²SCAN without spin–orbit coupling or phonons, as the bare bands' conductivity masses, averaged over each edge's carriers at 300 K", "program": "The DFT code and BoltzTraP2 26.3.1"}, "notes": ["A carrier's mass is the harmonic mean over directions.", "The distance to the next band is the least at one k-point, among the states within 0.1 eV of the edge.", "The moments are held in their order, which a real crystal may have lost at 300 K. Another order, even of nearly the same energy, can halve or double a heavy mass.", "Values are capped at 50 mₑ. A heavier mass is only rough, and the interpolation's noise can make it far too light.", "The remaining notes are on the crystal's structure and ground state.", "A crystal with this formula and space group has been made, but this one began from another, predicted structure, and needn't have the same arrangement of atoms.", "r²SCAN can choose the wrong magnetic order, or give one to a crystal that really has none."], "caution": "Some of these results are doubtful; see the notes after them.", "structure": {"cell": {"a": 3.298, "b": 5.506, "c": 9.745, "beta": 92.74}, "sites": [["Na", "4e", 0.2769, 0.0404, 0.3482], ["Cu", "2a", 0, 0, 0], ["F", "4e", 0.2173, 0.6728, 0.6533], ["F", "4e", 0.2255, 0.2111, 0.5719]], "relaxed_in": "r²SCAN", "starting_structure": "a calculated one from the Open Quantum Materials Database"}, "values": {"electron_mass_mₑ": "over 50", "electron_masses_by_direction_mₑ": {"at 17° from [101]": "over 50", "along b": "over 50", "at 33° from a": "over 50"}, "electron_density_of_states_mass_mₑ": 31, "effective_density_of_conduction_states_at_300_K_per_cm3": 4.3e+21, "distance_to_the_next_conduction_band_of_its_spin_eV": 0.0, "hole_mass_mₑ": "over 50", "hole_masses_by_direction_mₑ": {"at 17° from [101]": 38, "along b": "over 50", "at 33° from a": "over 50"}, "hole_density_of_states_mass_mₑ": 32, "effective_density_of_valence_states_at_300_K_per_cm3": 4.6e+21, "distance_to_the_next_valence_band_of_its_spin_eV": 0.0}, "ground_state": {"method": "r²SCAN", "program": "dft", "energy_above_hull_meV_per_atom": 13, "magnetic_order": "antiferromagnetic"}, "notes_on_the_results": {"notes": ["Electrons: 74 mₑ at 17° from [101], 250 along b and 910 at 33° from a, with a harmonic mean of 160. Their density-of-states mass, with all bands and valleys, is 30.9 mₑ. At the edge's own wavevector, the next band of its spin lies 0.05 eV higher. Among the states within 0.1 eV of the edge, that vertical distance falls to zero.", "Holes: 37.8 mₑ at 17° from [101], 240 along b and 870 at 33° from a, with a harmonic mean of 94. Their density-of-states mass, with all bands and valleys, is 32.4 mₑ. At the edge's own wavevector, the next band of its spin lies 0.04 eV lower. Among the states within 0.1 eV of the edge, that vertical distance falls to zero.", "The gap of these bands, 2.52 eV, is well under HSE06's, 5.43, but HSE06 can overstate the gaps of such compounds, so either may be the nearer.", "The magnetic cell is twice as large as the crystal's primitive cell. That folds the bands, so the next band can be the same one, brought from another wavevector.", "The interpolation failed our checks on a uniform k-mesh of 168 points, so these masses are from one of 420, with any finer points near the band edges.", "The remaining notes are on the crystal's structure and ground state.", "The crystal lies 13 meV per atom above another structure of this formula, a measured one (COD 7222943) in space group P2_1/c too but with its atoms arranged differently.", "Without a U, the gap in r²SCAN of a compound with moments on an open d shell can be several times too narrow."], "on_the_method": {"known_error": "We have no test on magnets or on bands as narrow as its electrons' and holes', whose masses depend strongly on the functional, and whose real carriers often hop as small polarons."}}, "run_times": {"this_property": ["r²SCAN single point with band energies, 9 runs (28 atoms, 120 k-points, spin-polarised): from 30 s (bands at 1 k-point) to 4.6 min (bands at 320 k-points) on 16 vCPUs (Intel Xeon), summing to 21 min.", "BoltzTraP2, band interpolation and Boltzmann transport, 2 runs (28 atoms, 20 bands): 7 s (53 irreducible k-points) and 8 s (208 irreducible k-points) on 4 vCPUs (AMD EPYC).", "Together these used 5.6 vCPU-hours."]}}